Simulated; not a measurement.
{"material": "amorphous Hf₀.₉Al₀.₁O₁.₉₅ on monolayer WSe₂", "family": "amorphous insulators on monolayer channels", "design": {"channel": "WSe2", "host": "Hf", "guest": "Al", "share": 0.1, "nitrogen": 0}, "what": "one periodic stack of amorphous Hf₀.₉Al₀.₁O₁.₉₅ and monolayer WSe₂, with two interfaces", "formula": "Al4Hf36W12H8O82Se24", "method": "A stack is periodic, with one perfect trigonal prismatic sheet of 12 formula units between the two faces of a film of the insulator. The film was melted and quenched alone by the learned potential PET-MAD, with every mass set to 25 u, and four hydrogens on each face, which extra anions balance (two H₂O in an oxide). Restraints kept it within 21 Å, the anions apart, and each hydrogen on an anion near its face. That potential, with D3's dispersion, laid the sheet on the film and set the stack's height. Then r²SCAN+rVV10 relaxed its atoms for up to about eight steps at Γ, and r²SCAN at one other k-point lined up the sheet and the film's middle by the potentials at their atoms. The insulator's edges are medians over 6 cells of the glass alone, which PET-MAD quenched and r²SCAN relaxed. They are from PBE0 with 1/ε∞ of exact exchange, in one snapshot of PET-MAD's zero-point and 300 K vibrations. The sheet is cut from the 2H crystal, as r²SCAN+rVV10 relaxes that. Its edges are the free sheet's in HSE06, each moved as spin–orbit coupling moves r²SCAN's. The code is our DFT code, but for the crystal, the spin–orbit shifts and the glass's ε∞, which are VASP's.", "check_against_measurements": {"summary": "This method failed its check, against 20 barriers for holes by photoemission on MoS₂ and WS₂ of one or more layers. A change of insulator was 1.31 eV off (root mean square), where 0.5 was allowed and predicting no change gives 1.28. The values were 1.0 eV off, and the worst, one each of TiO₂ and ZnO, 2.5 eV. Three changes of channel on silica were 0.95 eV off, against 0.57. Six conduction edges by internal photoemission were from 0.4 eV too low to 1.4 eV too high. These figures are from before hydrogen was tethered to the anions in the melt. The channel's gap, which the barrier for electrons subtracts, is unchecked, as are the density, the permittivity and the bonds.", "properties": {}}, "caveats": ["The barriers rest on the dipoles of the film's faces, which the potential and the assumed amount of hydrogen set, and the standard errors leave that out. The potential feels no long-range field, and nothing keeps a film unpolarised. So a stack's barriers are for the film's middle, between faces whose own can differ by 2 eV. An insulator that is grown on a sheet may meet it quite differently, and its screening of the sheet's gap isn't included.", "A stack has a gap if r²SCAN gives it over 0.3 eV at its one k-point. The others are averaged in, and the mean is unsound if they are the majority.", "By our own rule, a cell is partly crystallised if its cations' strongest Bragg peak is over half a perfect crystal's. Glassy ones have 0.15 to 0.4 of it, and some lie between.", "The hybrid's gaps of these glasses can miss those of real films by about 2 eV either way. Silica's is 9.9 eV against a measured 8.9 (Afanas'ev and Stesmans, 2000).", "The quick quench leaves defects in some films, such as molecules of water, or silicon with under four anions."], "this_stack": {"electron_barrier_ev": 1.735, "hole_barrier_ev": 2.57, "r2scan_gap_at_one_k_point_ev": 2.259}, "mean_of_all_stacks": {"electron_barrier_ev": 1.352, "hole_barrier_ev": 2.952, "percent_with_a_gap": 100.0}, "partly_crystallised": false, "strongest_bragg_peak_of_the_cations": 0.221, "closest_pair_across_without_hydrogen": {"atoms": "Se–O", "angstrom": 3.1}, "hydrogens_on_no_anion": 0, "oxygens_with_two_or_more_hydrogens": 0, "quench_ps": 13.8, "structure_from_learned_potential": {"lattice_angstrom": [[11.424, 0.0, 0.0], [-5.712, 9.894, 0.0], [0.0, 0.0, 25.228]], "sites_fractional": [["W", 0.1436, 0.6508, 0.0594], ["Se", 0.8079, 0.3155, 0.9942], ["Se", 0.8109, 0.3184, 0.1259], ["W", 0.3118, 0.9838, 0.0592], ["Se", 0.9769, 0.6497, 0.993], ["Se", 0.9769, 0.651, 0.1252], ["W", 0.1454, 0.1518, 0.0597], ["Se", 0.8098, 0.8178, 0.9931], ["Se", 0.8115, 0.8176, 0.1252], ["W", 0.3113, 0.4841, 0.0599], ["Se", 0.979, 0.1516, 0.9947], ["Se", 0.978, 0.1511, 0.1255], ["W", 0.4749, 0.8152, 0.0605], ["Se", 0.1447, 0.4841, 0.9939], ["Se", 0.1439, 0.4843, 0.1255], ["W", 0.4772, 0.3177, 0.0597], ["Se", 0.145, 0.9848, 0.9934], ["Se", 0.144, 0.9825, 0.1237], ["W", 0.6437, 0.6508, 0.0595], ["Se", 0.3113, 0.3179, 0.9938], ["Se", 0.3104, 0.3172, 0.126], ["W", 0.8106, 0.9839, 0.0601], ["Se", 0.4769, 0.6506, 0.9937], ["Se", 0.4775, 0.65, 0.1262], ["W", 0.6423, 0.1513, 0.0607], ["Se", 0.3105, 0.8164, 0.9934], ["Se", 0.3091, 0.8169, 0.1259], ["W", 0.81, 0.4844, 0.0595], ["Se", 0.4778, 0.1516, 0.9935], ["Se", 0.4758, 0.1508, 0.1261], ["W", 0.9763, 0.8161, 0.0586], ["Se", 0.6435, 0.4842, 0.9934], ["Se", 0.644, 0.4846, 0.1256], ["W", 0.9772, 0.318, 0.0598], ["Se", 0.6401, 0.983, 0.9961], ["Se", 0.6437, 0.9838, 0.126], ["O", 0.3728, 0.105, 0.3299], ["Hf", 0.6845, 0.7535, 0.4244], ["O", 0.3055, 0.1312, 0.7939], ["O", 0.5534, 0.2773, 0.4661], ["Hf", 0.0845, 0.6115, 0.4404], ["Hf", 0.8575, 0.9656, 0.8263], ["Hf", 0.554, 0.8694, 0.5341], ["Hf", 0.0102, 0.5003, 0.8221], ["O", 0.1085, 0.7233, 0.514], ["Hf", 0.1156, 0.0881, 0.7606], ["O", 0.3698, 0.5133, 0.4412], ["O", 0.13, 0.8101, 0.4273], ["Hf", 0.4998, 0.2417, 0.6644], ["O", 0.5283, 0.8672, 0.6202], ["O", 0.5687, 0.4631, 0.5374], ["O", 0.8299, 0.7039, 0.3807], ["Hf", 0.19, 0.0879, 0.3026], ["O", 0.0288, 0.0831, 0.5775], ["O", 0.7714, 0.3605, 0.5363], ["O", 0.0588, 0.1571, 0.8311], ["O", 0.0985, 0.1717, 0.348], ["O", 0.6995, 0.7947, 0.8101], ["Hf", 0.8745, 0.2642, 0.5052], ["O", 0.419, 0.9517, 0.5305], ["O", 0.9999, 0.517, 0.6379], ["Hf", 0.2688, 0.8893, 0.3608], ["O", 0.2314, 0.8216, 0.6381], ["O", 0.9292, 0.2665, 0.5858], ["Hf", 0.3972, 0.8438, 0.6771], ["O", 0.0795, 0.043, 0.239], ["O", 0.2414, 0.2437, 0.4451], ["Hf", 0.7609, 0.5338, 0.5108], ["O", 0.3084, 0.3019, 0.2943], ["Hf", 0.738, 0.4597, 0.7603], ["O", 0.7897, 0.0438, 0.89], ["Hf", 0.4265, 0.3506, 0.7966], ["O", 0.7745, 0.0946, 0.7983], ["O", 0.3628, 0.0227, 0.4271], ["O", 0.3292, 0.1261, 0.5233], ["O", 0.8289, 0.2147, 0.4285], ["O", 0.8561, 0.6099, 0.5823], ["O", 0.0519, 0.454, 0.4914], ["Hf", 0.5064, 0.2207, 0.3857], ["O", 0.539, 0.2746, 0.7451], ["O", 0.6354, 0.815, 0.7064], ["O", 0.3288, 0.545, 0.3341], ["Hf", 0.7415, 0.1882, 0.8534], ["O", 0.1036, 0.9506, 0.3603], ["O", 0.6408, 0.5462, 0.4421], ["Hf", 0.2638, 0.4713, 0.7312], ["O", 0.2773, 0.8688, 0.7898], ["O", 0.598, 0.6602, 0.6249], ["O", 0.3036, 0.473, 0.6445], ["O", 0.9484, 0.6, 0.7676], ["O", 0.3282, 0.1713, 0.627], ["Al", 0.6865, 0.8402, 0.6339], ["O", 0.8593, 0.9461, 0.415], ["O", 0.8361, 0.7457, 0.4944], ["O", 0.3803, 0.0329, 0.6921], ["O", 0.1974, 0.5922, 0.5786], ["O", 0.7429, 0.4295, 0.6772], ["O", 0.6797, 0.3755, 0.3614], ["O", 0.9429, 0.347, 0.8812], ["O", 0.1517, 0.478, 0.7897], ["Hf", 0.0778, 0.6876, 0.5903], ["Hf", 0.4432, 0.4974, 0.5948], ["Hf", 0.3957, 0.7044, 0.3918], ["O", 0.0074, 0.9132, 0.822], ["O", 0.8045, 0.3567, 0.8078], ["O", 0.1048, 0.1056, 0.6792], ["O", 0.0801, 0.8755, 0.5896], ["Hf", 0.9902, 0.1719, 0.6423], ["Hf", 0.9672, 0.1716, 0.4093], ["O", 0.443, 0.6504, 0.5455], ["Hf", 0.4443, 0.394, 0.4683], ["O", 0.7272, 0.8801, 0.5592], ["O", 0.2974, 0.3751, 0.5351], ["O", 0.6224, 0.4707, 0.8135], ["Hf", 0.7305, 0.6008, 0.6481], ["O", 0.2116, 0.8977, 0.2817], ["O", 0.8392, 0.8057, 0.632], ["Hf", 0.7315, 0.0259, 0.7225], ["O", 0.1112, 0.915, 0.7274], ["Hf", 0.821, 0.3365, 0.6296], ["O", 0.2878, 0.6868, 0.4633], ["Hf", 0.2587, 0.3581, 0.3716], ["O", 0.3565, 0.3467, 0.8672], ["Al", 0.1618, 0.5126, 0.6419], ["Al", 0.6241, 0.6923, 0.7546], ["O", 0.2728, 0.6448, 0.6935], ["Hf", 0.0801, 0.7946, 0.7958], ["Hf", 0.1681, 0.1659, 0.5161], ["Hf", 0.1931, 0.9881, 0.6541], ["O", 0.1009, 0.3676, 0.3978], ["O", 0.8077, 0.0147, 0.6501], ["O", 0.0781, 0.6729, 0.8559], ["Hf", 0.4264, 0.0516, 0.778], ["O", 0.0817, 0.3562, 0.6817], ["O", 0.5333, 0.9695, 0.7352], ["O", 0.7261, 0.6266, 0.7263], ["O", 0.8738, 0.537, 0.4433], ["O", 0.6043, 0.2106, 0.6084], ["O", 0.4566, 0.5443, 0.76], ["O", 0.9054, 0.0169, 0.7493], ["O", 0.7969, 0.2118, 0.687], ["O", 0.1891, 0.6713, 0.3713], ["O", 0.5709, 0.7135, 0.3653], ["O", 0.077, 0.9679, 0.4896], ["O", 0.2518, 0.2965, 0.7512], ["O", 0.4343, 0.8764, 0.3613], ["Al", 0.7541, 0.5282, 0.3945], ["Hf", 0.2515, 0.9341, 0.4921], ["Hf", 0.5486, 0.164, 0.5307], ["O", 0.564, 0.8123, 0.4588], ["O", 0.0008, 0.182, 0.4873], ["Hf", 0.9813, 0.8627, 0.4186], ["O", 0.6748, 0.0915, 0.52], ["O", 0.5342, 0.4273, 0.645], ["O", 0.5505, 0.1166, 0.8415], ["O", 0.4376, 0.3465, 0.3877], ["Hf", 0.9102, 0.8764, 0.5592], ["Hf", 0.2587, 0.5352, 0.5108], ["H", 0.4034, 0.3382, 0.2882], ["H", 0.0779, 0.9898, 0.2092], ["H", 0.1332, 0.819, 0.2679], ["H", 0.4082, 0.5703, 0.3129], ["H", 0.2647, 0.2758, 0.8734], ["H", 0.066, 0.244, 0.8255], ["H", 0.7809, 0.0174, 0.9267], ["H", 0.9978, 0.3385, 0.9082]]}, "structure_after_r2scan": {"lattice_angstrom": [[11.424, 0.0, 0.0], [-5.712, 9.894, 0.0], [0.0, 0.0, 25.228]], "sites_fractional": [["W", 0.1011, 0.5527, 0.0568], ["Se", 0.7658, 0.2193, 0.9909], ["Se", 0.7678, 0.2188, 0.1226], ["W", 0.2688, 0.8849, 0.0569], ["Se", 0.9346, 0.5529, 0.9904], ["Se", 0.9346, 0.5519, 0.1232], ["W", 0.1025, 0.0526, 0.0576], ["Se", 0.7684, 0.7189, 0.9903], ["Se", 0.7679, 0.7185, 0.1231], ["W", 0.2699, 0.385, 0.0569], ["Se", 0.9375, 0.0515, 0.991], ["Se", 0.9347, 0.0525, 0.1234], ["W", 0.4331, 0.7166, 0.057], ["Se", 0.1031, 0.3854, 0.9915], ["Se", 0.1013, 0.3847, 0.1226], ["W", 0.4346, 0.2182, 0.0567], ["Se", 0.1018, 0.8856, 0.9909], ["Se", 0.1016, 0.8843, 0.123], ["W", 0.6012, 0.5525, 0.0566], ["Se", 0.268, 0.2176, 0.9905], ["Se", 0.2697, 0.2194, 0.1235], ["W", 0.7693, 0.8855, 0.057], ["Se", 0.4347, 0.5516, 0.9902], ["Se", 0.4348, 0.5514, 0.1233], ["W", 0.5999, 0.0518, 0.0569], ["Se", 0.2677, 0.7183, 0.9903], ["Se", 0.2676, 0.7179, 0.1233], ["W", 0.768, 0.3866, 0.0568], ["Se", 0.4338, 0.0513, 0.9903], ["Se", 0.4345, 0.0519, 0.1233], ["W", 0.9342, 0.7182, 0.0569], ["Se", 0.6009, 0.3857, 0.9902], ["Se", 0.6011, 0.3856, 0.1229], ["W", 0.934, 0.2174, 0.0565], ["Se", 0.6001, 0.8836, 0.9917], ["Se", 0.601, 0.8849, 0.1228], ["O", 0.3896, 0.1342, 0.3306], ["Hf", 0.7028, 0.7844, 0.4256], ["O", 0.3145, 0.1588, 0.7951], ["O", 0.5709, 0.3082, 0.4664], ["Hf", 0.0991, 0.6403, 0.4409], ["Hf", 0.8642, 0.9923, 0.8277], ["Hf", 0.5678, 0.8978, 0.5354], ["Hf", 0.0138, 0.5257, 0.8238], ["O", 0.1249, 0.7535, 0.5148], ["Hf", 0.1228, 0.1131, 0.7624], ["O", 0.3857, 0.542, 0.442], ["O", 0.1469, 0.8398, 0.4278], ["Hf", 0.5091, 0.2687, 0.6646], ["O", 0.5409, 0.8963, 0.6208], ["O", 0.5822, 0.4933, 0.5377], ["O", 0.8475, 0.7337, 0.3812], ["Hf", 0.2095, 0.1163, 0.3023], ["O", 0.042, 0.1104, 0.578], ["O", 0.7851, 0.3893, 0.5372], ["O", 0.0653, 0.1819, 0.8337], ["O", 0.1163, 0.2009, 0.3477], ["O", 0.7058, 0.8233, 0.8102], ["Hf", 0.8892, 0.2921, 0.5064], ["O", 0.434, 0.9802, 0.5309], ["O", 0.0124, 0.5461, 0.6386], ["Hf", 0.2855, 0.917, 0.3617], ["O", 0.2461, 0.8502, 0.6384], ["O", 0.9399, 0.2929, 0.5872], ["Hf", 0.4099, 0.8705, 0.6779], ["O", 0.1091, 0.0691, 0.2359], ["O", 0.2541, 0.2711, 0.4458], ["Hf", 0.774, 0.5618, 0.5114], ["O", 0.3262, 0.3309, 0.2942], ["Hf", 0.7437, 0.4856, 0.7614], ["O", 0.7845, 0.0612, 0.8913], ["Hf", 0.4329, 0.3771, 0.798], ["O", 0.7901, 0.1277, 0.7989], ["O", 0.3792, 0.0525, 0.4276], ["O", 0.3475, 0.1565, 0.5235], ["O", 0.8463, 0.2426, 0.4296], ["O", 0.8697, 0.6413, 0.5821], ["O", 0.0649, 0.4833, 0.4922], ["Hf", 0.5231, 0.2503, 0.3866], ["O", 0.5465, 0.304, 0.7452], ["O", 0.6446, 0.8433, 0.7067], ["O", 0.3447, 0.5746, 0.3346], ["Hf", 0.7484, 0.2137, 0.8546], ["O", 0.121, 0.9803, 0.3605], ["O", 0.6558, 0.5753, 0.4422], ["Hf", 0.2698, 0.4972, 0.7331], ["O", 0.2846, 0.8949, 0.7922], ["O", 0.6109, 0.6893, 0.6256], ["O", 0.3146, 0.4985, 0.6458], ["O", 0.9547, 0.6275, 0.7692], ["O", 0.3375, 0.1972, 0.6274], ["Al", 0.7004, 0.8696, 0.6352], ["O", 0.8779, 0.9766, 0.4157], ["O", 0.8496, 0.7756, 0.4944], ["O", 0.3914, 0.0605, 0.6932], ["O", 0.2086, 0.6173, 0.579], ["O", 0.7565, 0.46, 0.6779], ["O", 0.6954, 0.4052, 0.3621], ["O", 0.9456, 0.3727, 0.883], ["O", 0.1554, 0.5054, 0.7904], ["Hf", 0.0916, 0.7156, 0.5909], ["Hf", 0.4555, 0.5265, 0.596], ["Hf", 0.4133, 0.7329, 0.3931], ["O", 0.0141, 0.9393, 0.8232], ["O", 0.8095, 0.3829, 0.8085], ["O", 0.1173, 0.1323, 0.681], ["O", 0.0916, 0.9026, 0.5915], ["Hf", 0.0041, 0.1973, 0.6425], ["Hf", 0.9853, 0.2013, 0.4102], ["O", 0.4546, 0.6796, 0.5466], ["Hf", 0.4587, 0.4227, 0.4689], ["O", 0.7416, 0.9095, 0.5605], ["O", 0.3102, 0.403, 0.536], ["O", 0.6286, 0.4975, 0.8149], ["Hf", 0.7428, 0.6297, 0.6492], ["O", 0.2308, 0.9253, 0.2827], ["O", 0.852, 0.8351, 0.6337], ["Hf", 0.7413, 0.0553, 0.724], ["O", 0.1211, 0.9406, 0.7292], ["Hf", 0.8323, 0.3641, 0.6311], ["O", 0.3016, 0.7133, 0.4637], ["Hf", 0.2752, 0.3858, 0.3712], ["O", 0.3609, 0.3733, 0.8684], ["Al", 0.1734, 0.5393, 0.6424], ["Al", 0.6309, 0.7196, 0.7549], ["O", 0.2846, 0.672, 0.694], ["Hf", 0.0864, 0.8199, 0.7981], ["Hf", 0.1835, 0.1941, 0.5172], ["Hf", 0.2039, 0.0139, 0.6559], ["O", 0.1195, 0.3971, 0.3991], ["O", 0.8204, 0.0448, 0.6518], ["O", 0.0821, 0.6982, 0.8581], ["Hf", 0.4327, 0.0761, 0.7789], ["O", 0.09, 0.382, 0.6816], ["O", 0.5419, 0.9949, 0.737], ["O", 0.7321, 0.6532, 0.727], ["O", 0.8889, 0.5671, 0.4441], ["O", 0.6158, 0.2397, 0.6089], ["O", 0.4635, 0.571, 0.7606], ["O", 0.9141, 0.0426, 0.7506], ["O", 0.7993, 0.2389, 0.6892], ["O", 0.205, 0.7007, 0.372], ["O", 0.5882, 0.7428, 0.3666], ["O", 0.0936, 0.9968, 0.4904], ["O", 0.2559, 0.3227, 0.7538], ["O", 0.4517, 0.9055, 0.3634], ["Al", 0.7695, 0.5581, 0.3949], ["Hf", 0.2677, 0.9636, 0.4926], ["Hf", 0.563, 0.1936, 0.5313], ["O", 0.5784, 0.8375, 0.4604], ["O", 0.0168, 0.2118, 0.4888], ["Hf", 0.9987, 0.8921, 0.4187], ["O", 0.6891, 0.1206, 0.5207], ["O", 0.547, 0.4549, 0.6447], ["O", 0.5586, 0.1419, 0.8417], ["O", 0.4518, 0.3737, 0.3887], ["Hf", 0.9227, 0.9028, 0.5602], ["Hf", 0.2719, 0.5625, 0.5113], ["H", 0.4213, 0.3701, 0.2869], ["H", 0.0931, 0.0004, 0.2104], ["H", 0.1539, 0.8475, 0.2676], ["H", 0.4211, 0.6001, 0.3115], ["H", 0.27, 0.3, 0.8749], ["H", 0.0745, 0.2699, 0.8283], ["H", 0.7242, 0.9972, 0.9173], ["H", 0.0019, 0.3634, 0.9094]]}, "definitions": "The barrier for holes is the channel's valence edge less the insulator's, and that for electrons is the insulator's conduction edge less the channel's. By our own rule, the glass's valence edge passes over one filled level for every 20 anions, which in oxides usually puts it 0.2 to 0.7 eV under the highest, and with nitrogen can put it further. Its conduction edge passes over up to as many empty levels that are spread over fewer than ten atoms.", "run_times": ["r²SCAN and HSE06 on the channel in our DFT code, 2 runs (3 to 12 atoms): 24 to 45 s each on 16 vCPUs (AMD EPYC, Intel Xeon).", "melt, quench and vibrations of the glass with PET-MAD, 6 runs (103 atoms): 2,058 to 2,235 s each on 4 vCPUs (AMD EPYC).", "r²SCAN relaxation of the glass in our DFT code, 6 runs (103 atoms): 117 to 565 s each on 16 vCPUs (AMD EPYC, Intel Xeon).", "levels of the glass in our DFT code, once with HSE06 and twice with dielectric-dependent PBE0, 6 runs (103 atoms): 446 to 1,844 s each on 16 vCPUs (AMD EPYC, Intel Xeon).", "melt and quench of the film with PET-MAD, 16 runs (130 atoms): 1,021 to 3,167 s each on 4 vCPUs (AMD EPYC, Intel Xeon).", "relaxation of the sheet on the film with PET-MAD and D3, 16 runs (166 atoms): 396 to 770 s each on 4 vCPUs (AMD EPYC, Intel Xeon).", "r²SCAN+rVV10 relaxation of the stack in our DFT code, 16 runs (166 atoms): 118 to 363 s each on 16 vCPUs (AMD EPYC, Intel Xeon)."]}